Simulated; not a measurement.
{"material": "amorphous GeO₂", "defect": "Zr in place of Ge", "method": "These results are calculated by density functional theory, in the hybrid HSE06 unless a key names another functional. The film is modelled by 6 periodic cells, with no surface, which were chosen from 11 for a low energy and a wide gap. First the learned potential PET-MAD-S 1.6 quenched them from the melt at about 60 K/ps, with springs to keep hot anions from pairing. r²SCAN then aged each by keeping whichever of over 100 local disturbances lowered it, and r²SCAN+rVV10 relaxed it to zero stress. Plain r²SCAN then relaxed its atoms once more. Each site is a random Ge atom of a cell. The film only relaxes about the defect, and isn't melted or annealed with it, so an impurity that was there during growth may be bonded otherwise. Our plane-wave PAW DFT code relaxed each charge at fixed volume and spin, first in r²SCAN (500 eV) from distorted starts and from the neighbouring charges' structures, and then in HSE06 (450 eV) from the best of those, at the k-point (¼, ¼, ¼), with Γ too for the band edges. Spin–orbit coupling and zero-point motion are left out. Charged cells have Kumagai and Oba's correction, and vertical levels that of Gake et al., both in our own code, with the film's dielectric constants from perturbation theory in r²SCAN, at Γ in one to three of its cells.", "known_error": "In our tests, mostly on vacancies, H and main-group guests in oxides and nitrides, a site's thermodynamic level in HSE06 moved by 0.05 eV in VASP at the same structures (root mean square), by 0.2 in a cell four times as large, and by 0.2 with 60% more starts, which moved a mean of six sites by 0.1. Most hardly moved, and a few by 1 eV or more. Those starts moved HSE06's vertical levels by 0.4 eV, and formation energies in both HSE06 and r²SCAN by 0.2, apart from two sites in Si₃N₄. Where we compared them, HSE06's gaps of such cells lay from about 1.5 eV under measured ones (SiO₂ and AlN) to about 1 over (Nb₂O₅), so whether a level near an edge is in a real film's gap isn't settled.", "check_against_measurements": "In HSE06, eleven vertical levels in amorphous oxides were 0.9 eV from measured absorption, photoemission and detrapping energies (root mean square), which misses our bar of 0.6, though an absorption also has the attraction that these leave out. The error in a change was 1.2 eV, against 2.1 for predicting none. HSE06's thermodynamic levels in two silicate glasses failed against redox potentials in melts: under 80% of pairs were in order, and changes were worse than predicting none. A melt compensates each charge and these cells don't, and the errors follow the defect's charge, by about 1 eV for each unit.", "definitions": "A level is the Fermi level at which two relaxed charges are equal in energy, whatever barrier lies between them. A vertical level keeps the atoms of its first charge, and has no attraction between electron and hole. Each method's edges are its own highest filled and lowest empty levels of the same cell with nothing added. They can be tail states, and they and the film's own traps can lie on the miscoordinated atoms that a fast quench leaves. U is the level at which a charge gains an electron less that at which it loses one. It is given only at sites where every carrier is on or beside the defect, and the spin on the Zr changes in both steps with no bond between anions made or broken, so its mean needn't be the difference of the mean levels. A carrier counts as spread if under about half of it lies in a sphere of 15 atoms' volume. So small a cell can't hold a shallow, hydrogen-like state. A state with no unpaired electron is spin-restricted. Each method has its own state of each charge, which is the lowest that it found, except that one with a spread carrier has to be 0.7 eV lower to count, and one with a carrier trapped elsewhere 0.5 eV. Charges that weren't tried can be lower, as the film itself can trap further carriers. A bond is any contact within 0.45 Å of the covalent radii's sum that no third atom bridges at over 80°. Formation energies have the Fermi level at the method's own valence edge, and exchange atoms with ω-Zr and Ge. They leave out what the glass itself gained, where undoing the defect shows a gain. If the Zr held all the change, its formal valence would be the charge plus 4.", "charges_tried": ["+1", "0", "−1"], "sites": 6, "levels": [{"charges": "+1/0", "above_valence_edge_in_hse06_ev": {"mean": 0.47, "standard_deviation": 0.28, "sites": 6}, "below_conduction_edge_in_hse06_ev": {"mean": 4.75, "standard_deviation": 0.34, "sites": 6}, "above_valence_edge_by_site_in_hse06_ev": [0.12, 0.58, 0.5, 0.19, 0.55, 0.88], "above_valence_edge_in_r2scan_ev": {"mean": -0.16, "standard_deviation": 0.2, "sites": 6}, "notes_on_hse06": ["At all 6 sites the spin changes on the atoms beside the Zr, and hardly on the Zr itself."]}, {"charges": "0/−1", "above_valence_edge_in_hse06_ev": {"mean": 5.42, "standard_deviation": 0.42, "sites": 4}, "below_conduction_edge_in_hse06_ev": {"mean": -0.24, "standard_deviation": 0.35, "sites": 4}, "above_valence_edge_by_site_in_hse06_ev": [null, 5.98, 5.51, 5.08, null, 5.13], "above_valence_edge_in_r2scan_ev": {"mean": 4.32, "standard_deviation": 0.41, "sites": 4}, "notes_on_hse06": ["At 4 of the 6 sites a carrier lies mainly on the film's atoms beyond the defect's first neighbours at charge −1, in a trap that the film has anyway or that the defect made.", "At 2 of the 6 sites there is no value, as a carrier is spread over the cell at charge −1.", "At 2 of the 6 sites it lies above the conduction edge, so charge −1 is at best metastable."]}], "vertical_levels": [{"from_charge": "+1", "to_charge": "0", "above_valence_edge_in_hse06_ev": {"mean": 2.33, "standard_deviation": 0.47, "sites": 6}, "below_conduction_edge_in_hse06_ev": {"mean": 2.89, "standard_deviation": 0.53, "sites": 6}, "above_valence_edge_by_site_in_hse06_ev": [1.88, 2.2, 2.14, 1.98, 2.7, 3.11]}], "states_in_hse06": [{"charge": "+1", "sites_by_where_its_carriers_lie": {"on or beside the defect": 6}, "sites_where_it_is_the_lowest_of_the_charges_tried_somewhere_in_the_gap": 6, "sites_by_unpaired_electrons": {"1": 6}, "sites_by_element_with_most_spin": {"O": 6}, "spin_on_the_added_Zr_where_the_state_has_unpaired_electrons": {"mean": -0.02, "standard_deviation": 0.0, "sites": 6}, "bonds_of_the_added_Zr": {"O": {"mean_number": 5.2, "mean_length_angstrom": 2.1}}, "formation_energy_in_r2scan_ev": {"mean": -4.76, "standard_deviation": 0.4, "sites": 6}}, {"charge": "0", "sites_where_it_is_the_lowest_of_the_charges_tried_somewhere_in_the_gap": 6, "sites_by_unpaired_electrons": {"0": 6}, "bonds_of_the_added_Zr": {"O": {"mean_number": 4.5, "mean_length_angstrom": 2.02}}, "formation_energy_in_r2scan_ev": {"mean": -4.92, "standard_deviation": 0.4, "sites": 6}}, {"charge": "−1", "sites_by_where_its_carriers_lie": {"some trapped elsewhere in the film": 4, "some spread over the cell": 2}, "sites_where_it_is_the_lowest_of_the_charges_tried_somewhere_in_the_gap": 2, "sites_by_unpaired_electrons": {"1": 4}, "sites_by_element_with_most_spin": {"Ge": 4}, "spin_on_the_added_Zr_where_the_state_has_unpaired_electrons": {"mean": 0.0, "standard_deviation": 0.0, "sites": 4}, "bonds_of_the_added_Zr": {"O": {"mean_number": 5.2, "mean_length_angstrom": 2.06}}, "formation_energy_in_r2scan_ev": {"mean": -0.7, "standard_deviation": 0.1, "sites": 4}}], "film": {"cells": 6, "atoms_in_a_cell": {"Ge": 36, "O": 72}, "atoms_of_all_its_cells_by_number_of_bonds_in_r2scan": {"Ge": {"4": 215, "5": 1}, "O": {"2": 431, "3": 1}}, "density_in_r2scan_rvv10_g_per_cm3": 3.62, "static_dielectric_constant_in_r2scan": 5.36, "electronic_dielectric_constant_in_r2scan": 2.6, "gap_in_hse06_ev": 5.22, "gap_in_r2scan_ev": 3.94, "cells_found_to_trap_one_hole_stably_with_nothing_added_in_hse06": "6 of 6", "level_of_that_hole_above_valence_edge_in_hse06_ev": {"mean": 0.5, "standard_deviation": 0.11, "sites": 6}, "cells_found_to_trap_one_electron_stably_with_nothing_added_in_hse06": "1 of 6"}, "run_times": ["a batch of r²SCAN relaxations in our DFT code, 71 runs (108 atoms): 17 to 1,165 s each on 16 vCPUs (AMD EPYC).", "a batch of r²SCAN single points in our DFT code, 6 runs (108 atoms): 11 to 20 s each on 16 vCPUs (AMD EPYC).", "a batch of HSE06 relaxations in our DFT code, 34 runs (108 atoms): 102 to 5,015 s each on 16 vCPUs (AMD EPYC).", "a batch of HSE06 single points in our DFT code, 12 runs (108 atoms): 38 to 6,879 s each on 16 vCPUs (AMD EPYC)."]}